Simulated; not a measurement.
{"formula": "Mn3PtS8", "space_group": "R-3m", "property": "phonon spectrum", "method": {"name": "harmonic phonons by finite displacements in r²SCAN+rVV10", "program": "The DFT code for the forces and phonopy 4.13 for the interpolation, with our own scripts for the force constants and sums", "known_error": "In our tests of r²SCAN on magnetic insulators, mostly with a U, the highest optical frequency at Γ, without any longitudinal shift, was typically 1% from the measured one and at worst 35% (17 crystals), and the entropy, which lacks the spins' part, up to 22% too low (4)."}, "notes": ["The force constants are from frozen waves at 6 distinct wavevectors, on a superlattice that is at least 13 Å across.", "Its magnetic state has less symmetry than its space group, as has any distortion that comes with it, which can split modes, and where it makes two kinds of one named point, the softer is listed.", "The LO–TO splitting is from Born charges and ε∞ found by perturbation theory with PBEsol+U, on the crystal as relaxed in PBEsol+U, with a U of 3.9 eV on Mn, so the longitudinal modes and the highest frequency are less sure than the rest.", "The sums over the modes are given whether or not the crystal survives to each temperature, and leave out anharmonicity, thermal expansion and the spins' part.", "An instability between the calculated wavevectors could be missed, as could a weak one to a uniform strain.", "The Debye temperature is that of a Debye spectrum with the same mean frequency, and can lie far from the usual one, which rests on the sound waves.", "Wavevectors q are in the reciprocal axes of the conventional cell.", "The values leave out spin–orbit coupling.", "The remaining notes are on the crystal's structure and ground state.", "A non-collinear magnetic order, of which none was calculated, may be lower.", "Without a U, the gap in r²SCAN+rVV10 of a compound with moments on an open d shell can be several times too narrow.", "r²SCAN+rVV10 can choose the wrong magnetic order, or give one to a crystal that really has none."], "caution": "Some of these results are doubtful; see the notes after them.", "structure": {"cell": {"a": 6.764, "c": 17.201}, "sites": [["Mn", "9d", 0.5, 0, 0.5], ["Pt", "3b", 0, 0, 0.5], ["S", "6c", 0, 0, 0.2426], ["S", "18h", 0.1641, 0.8359, 0.0902]], "relaxed_in": "r²SCAN+rVV10", "starting_structure": "a calculated one from the Alexandria database"}, "values": {"has_imaginary_modes": false, "highest_frequency_cm-1": 383, "optical_frequencies_at_gamma_cm-1": [108, 111, 112, 142, 144, 145, 182, 190, 212, 249, 250, 255, 259, 263, 264, 269, 283, 294, 298, 298, 299, 304, 308, 309, 320, 321, 322, 326, 352, 356, 357, 358, 379], "frequencies_at_zone_boundary_cm-1": {"q = (0, 0, 3/2)": [24, 24, 53, 109, 111, 117, 141, 145, 148, 179, 187, 208, 250, 252, 257, 263, 264, 266, 268, 280, 290, 297, 300, 300, 302, 305, 306, 314, 320, 321, 327, 348, 353, 357, 358, 383], "q = (1/2, 0, 1/2)": [64, 74, 81, 90, 112, 120, 125, 143, 156, 165, 174, 178, 261, 265, 267, 272, 280, 284, 289, 292, 294, 299, 302, 303, 309, 311, 316, 320, 326, 328, 330, 333, 343, 344, 355, 369], "q = (0, 1/2, 1)": [64, 76, 82, 91, 113, 121, 129, 140, 150, 161, 164, 201, 256, 260, 262, 269, 276, 288, 291, 291, 295, 298, 299, 302, 309, 311, 317, 320, 323, 324, 328, 337, 342, 344, 346, 359]}, "dispersion_cm-1": {"(ζ, 0, 0)": {"ζ = 0": [0, 0, 0, 108, 111, 112, 142, 144, 145, 182, 190, 212, 249, 250, 255, 259, 263, 264, 275, 286, 294, 298, 298, 302, 308, 309, 310, 320, 322, 326, 327, 352, 356, 357, 359, 379], "ζ = 3/4*": [44, 49, 80, 106, 108, 119, 135, 142, 145, 170, 179, 196, 256, 257, 264, 269, 270, 280, 282, 290, 293, 294, 297, 303, 306, 308, 311, 313, 318, 326, 329, 345, 348, 350, 360, 373], "ζ = 3/2": [65, 76, 83, 92, 113, 122, 129, 139, 157, 164, 171, 182, 259, 263, 264, 275, 281, 287, 290, 293, 296, 298, 300, 302, 307, 310, 318, 318, 324, 326, 330, 335, 342, 345, 348, 364]}, "(ζ, ζ, 0)": {"ζ = 0": [0, 0, 0, 108, 111, 113, 142, 144, 145, 182, 190, 212, 249, 250, 255, 259, 263, 264, 271, 289, 294, 298, 298, 300, 308, 309, 311, 320, 322, 326, 329, 352, 356, 358, 358, 379], "ζ = 1/3*": [67, 81, 84, 105, 108, 120, 134, 139, 142, 153, 174, 187, 262, 270, 271, 277, 278, 280, 291, 293, 294, 295, 299, 299, 303, 315, 317, 321, 324, 329, 337, 339, 341, 346, 349, 351], "ζ = 1/2": [65, 76, 83, 92, 113, 122, 129, 139, 157, 164, 171, 182, 259, 263, 264, 275, 281, 287, 290, 293, 296, 298, 300, 302, 307, 310, 318, 318, 324, 326, 330, 335, 342, 345, 348, 364]}, "(0, 0, ζ)": {"ζ = 0": [0, 0, 0, 108, 111, 112, 142, 144, 145, 182, 190, 212, 249, 250, 255, 259, 263, 264, 269, 283, 294, 298, 298, 299, 304, 308, 309, 320, 321, 322, 326, 352, 356, 357, 358, 379], "ζ = 3/4*": [17, 17, 37, 110, 111, 113, 142, 144, 147, 181, 188, 210, 249, 251, 256, 261, 264, 264, 268, 282, 292, 297, 298, 300, 303, 307, 307, 317, 321, 322, 327, 349, 355, 357, 358, 381], "ζ = 3/2": [24, 24, 53, 109, 111, 117, 141, 145, 148, 179, 187, 208, 250, 252, 257, 263, 264, 266, 268, 280, 290, 297, 300, 300, 302, 305, 306, 314, 320, 321, 327, 348, 353, 357, 358, 383]}}, "density_of_states": {"bin_width_cm-1": 20, "percent_of_modes": [0, 1, 2, 3, 4, 7, 4, 5, 4, 3, 1, 0, 3, 12, 15, 15, 8, 11, 2, 0]}, "mean_frequency_cm-1": 245, "mean_frequency_by_element_cm-1": {"Mn": 225, "Pt": 140, "S": 266}, "debye_temperature_of_the_mean_frequency_K": 471, "widest_gap_cm-1": 37, "branch_groups": [{"branches": 12, "range_cm-1": [0, 212], "kinetic_energy_percent": {"S": 41, "Mn": 40, "Pt": 20}}, {"branches": 24, "range_cm-1": [249, 383], "kinetic_energy_percent": {"S": 80, "Mn": 18}}], "zero_point_energy_meV_per_atom": 45.6, "vibrational_free_energy_meV_per_atom": {"50 K": 45, "100 K": 43, "200 K": 31, "298 K": 9, "600 K": -97, "1000 K": -297}, "vibrational_entropy_J_per_K_mol_atoms": {"50 K": 1.9, "100 K": 6.6, "200 K": 16.9, "298 K": 25.2, "600 K": 41.4, "1000 K": 53.9}, "isochoric_heat_capacity_J_per_K_mol_atoms": {"50 K": 3.7, "100 K": 10.5, "200 K": 19.0, "298 K": 21.9, "600 K": 24.1, "1000 K": 24.6}, "isochoric_specific_heat_at_298_K_J_per_g_K": 0.427, "mean_on_site_force_constant_N_per_m": {"Mn": 198, "Pt": 322, "S": 145}, "rms_displacement_along_one_axis_at_298_K_Å": null, "rms_displacement_along_one_axis_at_0_K_Å": null, "rms_displacement_by_axis_at_298_K_Å": null}, "ground_state": {"method": "r²SCAN+rVV10", "program": "dft", "energy_above_hull_meV_per_atom": 23, "magnetic_order": "antiferromagnetic"}, "notes_on_the_results": {"notes": ["No mode is imaginary at the wavevectors that were calculated. Between them the interpolation dips to 5i cm⁻¹ in a few modes, which is probably its own error.", "The optical frequencies at Γ are without the shift of the longitudinal modes, which takes none above the highest.", "The zone's boundary is listed only where a wave doubles the cell. The softest mode there has 41% of its kinetic energy on S, 33% on Pt and 27% on Mn, and moves the atoms mostly perpendicular to c.", "The displacements are unsettled and may be far off, and the sums at 50 to 200 K are less sure than the rest, since they rest on the longest waves, which the interpolation makes too soft.", "The forces are those of its calculated antiferromagnetic order at 0 K.", "The dispersion's lines are in the reciprocal axes of the conventional cell, and run from Γ up to the wave that doubles the primitive cell. A point with * is interpolated, which is least sure for the lowest branches, and can make a real mode imaginary. At ζ = 0 the longitudinal modes have their shift for that direction. The moments make some equivalent directions unlike. Each line is only one of those, and its indices don't say which. Here the interpolation may well make the lowest modes too soft.", "The remaining notes are on the crystal's structure and ground state.", "The crystal's relaxation began in space group C2/m with 12 atoms in the primitive cell, and ended within 0.03 Å of the higher symmetry of space group R-3m.", "In its magnetic order, a distortion strains the crystal by up to 0.2% and shifts atoms by up to 0.01 Å, which is averaged out in the structure that is given."]}, "run_times": {"this_property": ["r²SCAN+rVV10 single point, 178 runs (spin-polarised): from 42 s (24 atoms, 108 k-points) to 2.8 min (48 atoms, 54 k-points) on 16 vCPUs (AMD EPYC), summing to 5.2 h.", "PBEsol+U single point, 7 runs (24 atoms, spin-polarised): from 12 s (24 k-points) to 48 s (96 k-points) on 16 vCPUs (AMD EPYC), summing to 2.1 min.", "PBEsol+U single point, 6 runs (24 atoms, 12 k-points, spin-polarised, light settings): 19 to 31 s each on 4 vCPUs (AMD EPYC), summing to 2.6 min.", "PBEsol+U search for the lowest filling of the orbitals, 2 runs (24 atoms, spin-polarised, light settings): 17 s (8 k-points) and 60 s (12 k-points) on 4 vCPUs (AMD EPYC).", "PBEsol+U relaxation, 2 runs (24 atoms, spin-polarised): 66 s (96 k-points, 2 steps) and 71 s (60 k-points, 7 steps) on 16 vCPUs (AMD EPYC).", "PBEsol+U single point with band energies, 2 runs (24 atoms, 96 k-points, spin-polarised): 69 s (bands at 66 k-points) and 1.8 min (bands at 133 k-points) on 16 vCPUs (AMD EPYC).", "PBEsol+U DFPT permittivity and Born charges with their ground state (24 atoms, 96 k-points, spin-polarised): 26 min on 32 vCPUs (AMD EPYC).", "phonopy, phonon spectrum and thermal properties from given force constants (12 atoms): 4 s on 4 vCPUs (AMD EPYC).", "phonopy, phonon density of states from given force constants (12 atoms): 2 s on 4 vCPUs (AMD EPYC).", "phonopy, phonon dispersion from given force constants (12 atoms): 2 s on 4 vCPUs (AMD EPYC).", "Together these used 99 vCPU-hours."]}}